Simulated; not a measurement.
{"formula": "Rb4ZnSb2", "space_group": "R-3m", "property": "band gap under pressure", "method": {"name": "r²SCAN+rVV10, from cells of slightly less and more volume with the shape and atoms relaxed, at 0 K", "program": "dft", "known_error": "In our tests of r²SCAN on nine mostly stiff crystals without moments, the gap's dE/d ln V was on average 1.0 eV from the measured one and its dE/dP 7 meV per GPa, though a soft crystal's error per GPa can be many times that."}, "notes": ["The slopes leave out spin–orbit coupling, which can change them.", "The remaining notes are on the crystal's structure and ground state.", "Without spin–orbit coupling, a narrow gap in r²SCAN+rVV10 of a compound of Sb, Te, Hg or Tl can be too wide as well as too narrow."], "values": {"gap_slope_with_pressure_meV_per_GPa": 158, "gap_slope_with_log_volume_eV": -2.05, "least_direct_gap_slope_with_log_volume_eV": -2.38, "hydrostatic_bulk_modulus_GPa": 13.0}, "structure": {"cell": {"a": 6.184, "c": 29.403}, "sites": [["Rb", "6c", 0, 0, 0.2081], ["Rb", "6c", 0, 0, 0.3755], ["Zn", "3a", 0, 0, 0], ["Sb", "6c", 0, 0, 0.0839]], "relaxed_in": "r²SCAN+rVV10", "starting_structure": "a calculated one, made by putting other elements into a structure from the Materials Project or the Crystallography Open Database and relaxing it with the learned potential PET-OMat"}, "ground_state": {"method": "r²SCAN+rVV10", "program": "dft", "energy_above_hull_meV_per_atom": 8, "band_gap_eV": 1.16, "band_gap_with_spin_orbit_eV": 1.08, "magnetic_order": "none"}, "notes_on_the_results": {"notes": ["With 2% less and more volume (steps of 0.02 in ln V), and the shape and atoms relaxed, the pressure changes by +0.27 and −0.25 GPa, which is a bulk modulus of 13.0 GPa. Each 1% of volume changes a by 0.37% and c by 0.26%.", "The r²SCAN+rVV10 gap changes by +42 meV when squeezed and by −41 meV when stretched, so dE/d ln V is −2.05 eV and dE/dP is 158.0 meV per GPa.", "The least direct gap changes by +48 meV when squeezed and by −47 meV when stretched, so its dE/d ln V is −2.38 eV and its dE/dP is 183.5 meV per GPa.", "The remaining notes are on the crystal's structure and ground state.", "The crystal lies 8 meV per atom above another structure of this formula, one from our own calculations in space group C222_1."]}, "run_times": {"this_property": ["r²SCAN+rVV10 relaxation in a fixed cell, 5 runs (7 atoms, 108 k-points): from 4 s (1 step) to 9 s (3 steps) on 16 vCPUs (Intel Xeon), summing to 34 s.", "r²SCAN+rVV10 single point with band energies, 3 runs (7 atoms, 32 k-points, bands at 21 k-points): 11 to 12 s each on 4 vCPUs (Intel Xeon), summing to 34 s.", "Together these used 11 vCPU-minutes."]}}